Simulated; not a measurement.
{"formula": "InAlWO6", "space_group": "P-31c", "property": "dielectric response", "method": {"name": "r²SCAN perturbation theory, at 0 K", "program": "dft", "known_error": "In our tests against measurements, in r²SCAN, electronic permittivities under 5, in transition metals' compounds, were typically 10% off (4 crystals), and static ones from 20 to 40 were 16% off (20, mostly measured at room temperature)."}, "notes": ["The indices and the reflectance, at normal incidence, hold well below the gap and above the vibrations, and the polarisability is by Clausius and Mossotti's relation. A single permittivity is a mean over directions, and the single index and the reflectance follow from the mean electronic permittivity. The principal indices are listed lowest first, and the birefringence is their spread.", "Tensors have x along a and y in the plane of a and b, and a Born tensor is that of the atom at its site's listed position, with a row for each direction of the field.", "The listed frequencies are harmonic, at Γ and transverse, with each degenerate set given once. Stability away from Γ wasn't calculated.", "The values leave out spin–orbit coupling.", "The remaining notes are on the crystal's structure and ground state.", "In a wide-gap oxide of Ti, V, Nb, Ta, Mo or W, the gap in r²SCAN is typically 0 to 15% below the measured edge of absorption, by our tests."], "structure": {"cell": {"a": 4.982, "c": 9.185}, "sites": [["In", "2b", 0, 0, 0], ["Al", "2c", "1/3", "2/3", 0.25], ["W", "2d", "2/3", "1/3", 0.25], ["O", "12i", 0.0027, 0.36, 0.1375]], "relaxed_in": "r²SCAN", "starting_structure": "a calculated one from the Alexandria database"}, "values": {"static_permittivity": 22.0, "electronic_permittivity": 4.6, "ionic_permittivity": 17.5, "refractive_index": 2.14, "principal_refractive_indices": [2.07, 2.18, 2.18], "birefringence": 0.11, "reflectance_below_the_gap": 0.132, "electronic_polarisability_Å3_per_formula_unit": 12.9, "static_permittivity_tensor": [[22.2, 0, 0], [0, 22.2, 0], [0, 0, 21.7]], "electronic_permittivity_tensor": [[4.75, 0, 0], [0, 4.75, 0], [0, 0, 4.29]], "born_charges_e": [{"site": "In", "mean": 4.04, "tensor": [[3.77, -0.82, 0], [0.82, 3.77, 0], [0, 0, 4.59]]}, {"site": "Al", "mean": 2.95, "tensor": [[3.66, 0, 0], [0, 3.66, 0], [0, 0, 1.53]]}, {"site": "W", "mean": 7.31, "tensor": [[7.85, 0, 0], [0, 7.85, 0], [0, 0, 6.25]]}, {"site": "O", "mean": -2.38, "tensor": [[-3.31, -0.18, 0.98], [-0.09, -1.77, -0.39], [1.08, -0.36, -2.06]]}], "infrared_active_frequencies_cm-1": [130, 134, 175, 183, 240, 298, 353, 411, 463, 508, 521, 620, 638, 676], "permittivity_that_each_adds": [2.83, 4.23, 0.64, 1.2, 0.96, 3.55, 0.02, 0.07, 0.71, 2.03, 0.27, 0.66, 0.15, 0.14], "other_optical_frequencies_cm-1": [104, 122, 206, 216, 269, 313, 374, 396, 397, 423, 460, 527, 530, 609, 618, 622, 646, 792, 826, 828], "highest_polar_longitudinal_frequency_cm-1": 800}, "ground_state": {"method": "r²SCAN", "program": "dft", "energy_above_hull_meV_per_atom": 12, "magnetic_order": "none"}, "notes_on_the_results": {"notes": ["Of the 17.5 that the ions add to the mean permittivity, 4.23 comes from the vibration at 134 cm⁻¹ (kinetic energy 40% Al, 35% O and 18% W), 3.55 from that at 298 cm⁻¹ (72% O and 20% W) and 2.83 from that at 130 cm⁻¹ (90% In). The polar vibrations' mean frequency, weighted by what each adds and taken over inverse squares, is 181 cm⁻¹.", "The lowest optical vibration's kinetic energy is 64% W and 27% O, and the highest one's 100% O.", "The structure's symmetry forbids piezoelectricity."]}, "run_times": {"this_property": ["r²SCAN DFPT Γ-point phonons, permittivity and Born charges with their ground state (18 atoms, 75 k-points, further k-points of its own for the field's response): 33 s on 16 vCPUs (AMD EPYC)."]}}